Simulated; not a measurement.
{"series": "Core levels after a step on bare GaAs(110): HY dissociates at a bond to H", "what_changes": "the molecule HY", "about": "These values are gathered from the members' own records, and the series may have further members that aren't given here. A pair of members is compared in the methods that have both. The methods disagree on it if two put it in opposite orders, each by more than any stated margin, and it's otherwise too close to tell if one is within that margin. Signs are counted likewise. A percentage is null where the mean size is within the margin. Agreement between methods doesn't show that they're right.", "quantities": [{"quantity": "shift from the substrate's own line, of a surface atom that the species has changed, in eV", "methods_and_checks": ["Plane-wave PAW DFT in VASP 6.6.1, as the difference of total energies with and without a core hole, corrected on a surface for the hole's periodic images. Each functional takes the same structure, which r²SCAN+rVV10 in our DFT code relaxed, mostly from a learned potential's proposal. Each element's binding energies are tied to one measured line, so the functionals' agreement on their size shows little, and it's their changes between members that test them. The runs have a frozen core, and on our test molecules r²SCAN's 2p shifts of Al, Si, P and S were on average 6 to 7% larger than all-electron PySCF's, by up to 0.6 eV, and some metals' were off by as large a share or more. A small shift whose initial- and final-state parts nearly cancel can be off by a larger one. A member with unlike atoms of an element gives the sort that its note names. Unless the quantity names an element, that atom can be of another element from one member to the next, as the one that binds comes first. Outside metals each face has its own zero, its vacuum level, so a change of binding energy between faces includes that of their potentials, and spectra wouldn't show it as it stands. Members can differ in their site and coverage, and their own records have the known errors."], "members": [{"member": "H₂", "note": "2p3/2 of surface Ga bonded to H and 3 As; its sort is unchecked against measurements", "r²SCAN": -0.22, "HSE06": -0.24, "PBEsol": -0.19}, {"member": "H₂O", "note": "2p3/2 of surface Ga bonded to 3 As, and to O of the species; its sort is unchecked against measurements", "r²SCAN": -0.22, "HSE06": -0.21, "PBEsol": -0.19}, {"member": "H₂S", "note": "2p3/2 of surface Ga bonded to 3 As, and to S of the species; its sort is unchecked against measurements", "r²SCAN": -0.07, "HSE06": -0.07, "PBEsol": -0.05}, {"member": "MeOH", "note": "2p3/2 of surface Ga bonded to 3 As, and to O of the species; its sort is unchecked against measurements", "r²SCAN": -0.21, "HSE06": -0.2, "PBEsol": -0.19}, {"member": "NH₃", "note": "2p3/2 of surface Ga bonded to 3 As, and to N of the species; its sort is unchecked against measurements", "r²SCAN": -0.29, "HSE06": -0.29, "PBEsol": -0.25}, {"member": "N₂H₄", "note": "2p3/2 of surface Ga bonded to 3 As, and to N of the species; the mean of 1 at -0.05 and 1 at 0.33 in r²SCAN; its own record has a doubt; its sort is unchecked against measurements", "r²SCAN": 0.14, "HSE06": 0.15, "PBEsol": 0.13}], "agreement": {"margin": 0.1, "all methods": {"on_each_member's_sign": {"agree": 5, "disagree": 0, "too_close_to_tell": 1}, "on_each_pair's_order": {"agree": 9, "disagree": 0, "too_close_to_tell": 6}}, "HSE06 against r²SCAN": {"on_each_member's_sign": {"agree": 5, "disagree": 0, "too_close_to_tell": 1}, "on_each_pair's_order": {"agree": 9, "disagree": 0, "too_close_to_tell": 6}, "mean_difference": 0.00167, "mean_absolute_difference_as_percent_of_the_mean_size": 4.3, "mean_absolute_difference_in_changes_between_members_as_percent_of_their_mean_size": 7.3}, "PBEsol against r²SCAN": {"on_each_member's_sign": {"agree": 5, "disagree": 0, "too_close_to_tell": 1}, "on_each_pair's_order": {"agree": 9, "disagree": 0, "too_close_to_tell": 6}, "mean_difference": 0.0217, "mean_absolute_difference_as_percent_of_the_mean_size": 13.0, "mean_absolute_difference_in_changes_between_members_as_percent_of_their_mean_size": 11.1}}}, {"quantity": "O 1s binding energy from the clean face's vacuum level, in eV", "methods_and_checks": ["Plane-wave PAW DFT in VASP 6.6.1, as the difference of total energies with and without a core hole, corrected on a surface for the hole's periodic images. Each functional takes the same structure, which r²SCAN+rVV10 in our DFT code relaxed, mostly from a learned potential's proposal. Each element's binding energies are tied to one measured line, so the functionals' agreement on their size shows little, and it's their changes between members that test them. The runs have a frozen core, and on our test molecules r²SCAN's 2p shifts of Al, Si, P and S were on average 6 to 7% larger than all-electron PySCF's, by up to 0.6 eV, and some metals' were off by as large a share or more. A small shift whose initial- and final-state parts nearly cancel can be off by a larger one. A member with unlike atoms of an element gives the sort that its note names. Unless the quantity names an element, that atom can be of another element from one member to the next, as the one that binds comes first. Outside metals each face has its own zero, its vacuum level, so a change of binding energy between faces includes that of their potentials, and spectra wouldn't show it as it stands. Members can differ in their site and coverage, and their own records have the known errors."], "members": [{"member": "H₂O", "note": "1s of O in OH, bonded to H, and to Ga of the surface; its sort is unchecked against measurements", "r²SCAN": 535.15, "HSE06": 535.06, "PBEsol": 535.2}, {"member": "MeOH", "note": "1s of O in CH3O, bonded to C, and to Ga of the surface; its sort is unchecked against measurements", "r²SCAN": 535.12, "HSE06": 535.05, "PBEsol": 535.28}], "agreement": {"margin": 0.1, "all methods": {"on_each_member's_sign": {"agree": 2, "disagree": 0}, "on_each_pair's_order": {"agree": 0, "disagree": 0, "too_close_to_tell": 1}}, "HSE06 against r²SCAN": {"on_each_member's_sign": {"agree": 2, "disagree": 0}, "on_each_pair's_order": {"agree": 0, "disagree": 0, "too_close_to_tell": 1}, "mean_difference": -0.08, "mean_absolute_difference_as_percent_of_the_mean_size": 0.0, "mean_absolute_difference_in_changes_between_members_as_percent_of_their_mean_size": null}, "PBEsol against r²SCAN": {"on_each_member's_sign": {"agree": 2, "disagree": 0}, "on_each_pair's_order": {"agree": 0, "disagree": 0, "too_close_to_tell": 1}, "mean_difference": 0.105, "mean_absolute_difference_as_percent_of_the_mean_size": 0.0, "mean_absolute_difference_in_changes_between_members_as_percent_of_their_mean_size": null}}}, {"quantity": "N 1s binding energy from the clean face's vacuum level, in eV", "methods_and_checks": ["Plane-wave PAW DFT in VASP 6.6.1, as the difference of total energies with and without a core hole, corrected on a surface for the hole's periodic images. Each functional takes the same structure, which r²SCAN+rVV10 in our DFT code relaxed, mostly from a learned potential's proposal. Each element's binding energies are tied to one measured line, so the functionals' agreement on their size shows little, and it's their changes between members that test them. The runs have a frozen core, and on our test molecules r²SCAN's 2p shifts of Al, Si, P and S were on average 6 to 7% larger than all-electron PySCF's, by up to 0.6 eV, and some metals' were off by as large a share or more. A small shift whose initial- and final-state parts nearly cancel can be off by a larger one. A member with unlike atoms of an element gives the sort that its note names. Unless the quantity names an element, that atom can be of another element from one member to the next, as the one that binds comes first. Outside metals each face has its own zero, its vacuum level, so a change of binding energy between faces includes that of their potentials, and spectra wouldn't show it as it stands. Members can differ in their site and coverage, and their own records have the known errors."], "members": [{"member": "NH₃", "note": "1s of N in NH2, bonded to 2 H, and to Ga of the surface; its sort is unchecked against measurements", "r²SCAN": 401.86, "HSE06": 401.82, "PBEsol": 401.94}, {"member": "N₂H₄", "note": "1s of N in H3N2, bonded to 2 H and N, and to Ga of the surface; its own record has a doubt; its sort is unchecked against measurements", "r²SCAN": 405.29, "HSE06": 405.33, "PBEsol": 405.27}], "agreement": {"margin": 0.1, "all methods": {"on_each_member's_sign": {"agree": 2, "disagree": 0}, "on_each_pair's_order": {"agree": 1, "disagree": 0}}, "HSE06 against r²SCAN": {"on_each_member's_sign": {"agree": 2, "disagree": 0}, "on_each_pair's_order": {"agree": 1, "disagree": 0}, "mean_difference": 0.0, "mean_absolute_difference_as_percent_of_the_mean_size": 0.0, "mean_absolute_difference_in_changes_between_members_as_percent_of_their_mean_size": 2.3}, "PBEsol against r²SCAN": {"on_each_member's_sign": {"agree": 2, "disagree": 0}, "on_each_pair's_order": {"agree": 1, "disagree": 0}, "mean_difference": 0.03, "mean_absolute_difference_as_percent_of_the_mean_size": 0.0, "mean_absolute_difference_in_changes_between_members_as_percent_of_their_mean_size": 2.9}}}]}